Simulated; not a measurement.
{"material": "amorphous Al₅₉Li₃₄Si₇ oxide", "nominal_atomic_percent": {"Al": 26.88, "Li": 15.49, "O": 54.44, "Si": 3.19}, "how_its_cells_were_made": "The learned potential PET-MAD-S 1.6 cooled 6 melts of about 99 atoms (starting temperature 3400 to 3800 K) at 94 to 110 K/ps, with its pressure corrected to DFT's, to 45% of their starting temperature, and then to 300 K in a few ps. VASP, in r²SCAN+rVV10 without spin, then relaxed each glass's atoms and volume at 0 K. Springs kept the hot anions from pairing. So fast a quench leaves more disorder than a real glass has, and the composition may really crystallise or unmix.", "cell": "Number 2 of 6. One cell's values scatter about the glass's.", "atoms_in_the_cell": {"Al": 26, "Li": 16, "O": 53, "Si": 3}, "structure": {"method": "A learned potential's quench, last relaxed in r²SCAN+rVV10 by our DFT code.", "cubic_cell_side_angstrom": 10.459, "positions_angstrom": {"Al": [[5.04, 3.62, 4.61], [0.66, 6.91, 0.53], [3.32, 8.5, 0.07], [5.02, 7.28, 5.5], [0.21, 4.05, 10.12], [4.68, 3.71, 9.18], [6.77, 0.94, 1.18], [7.66, 8.31, 6.64], [7.85, 3.06, 8.23], [9.3, 0.5, 2.84], [8.6, 0.83, 6.26], [2.42, 5.27, 3.98], [3.12, 5.44, 0.7], [2.94, 2.14, 3.77], [5.57, 0.59, 5.06], [8.18, 3.87, 0.67], [4.37, 10.34, 2.5], [1.62, 0.97, 1.68], [10.34, 8.94, 5.25], [7.79, 10.25, 8.86], [4.14, 7.35, 2.73], [10.06, 6.32, 3.63], [6.99, 5.5, 2.95], [2.19, 1.78, 9.1], [0.11, 3.34, 2.84], [4.94, 9.34, 7.71]], "Li": [[4.65, 0.7, 9.98], [0.29, 8.9, 2.33], [7.96, 4.56, 5.27], [0.45, 9.98, 10.3], [3.17, 9.35, 4.9], [7.51, 2.33, 3.56], [8.61, 6.84, 0.96], [3.81, 1.71, 7.02], [8.59, 5.39, 8.04], [2.01, 9.26, 7.76], [1.29, 6.73, 6.42], [4.07, 6.77, 8.54], [10.34, 3.17, 7.11], [5.69, 5.94, 0.68], [5.24, 3.0, 1.58], [7.05, 9.13, 3.68]], "O": [[3.67, 7.56, 4.39], [8.14, 1.29, 7.95], [1.42, 5.33, 0.15], [8.58, 7.19, 7.61], [2.48, 5.31, 5.82], [6.74, 0.22, 10.1], [7.65, 0.13, 2.42], [4.4, 3.29, 6.27], [9.9, 3.82, 1.27], [9.76, 9.58, 3.77], [6.66, 7.87, 5.33], [0.68, 4.85, 3.66], [8.93, 3.92, 9.49], [9.76, 6.82, 9.85], [2.17, 1.88, 5.31], [5.07, 5.5, 5.63], [4.75, 1.88, 4.14], [5.02, 1.05, 1.42], [5.25, 9.78, 3.89], [1.0, 3.06, 8.98], [3.91, 5.0, 8.15], [2.87, 6.1, 2.37], [4.67, 0.12, 6.5], [2.1, 0.78, 0.05], [5.7, 6.62, 2.6], [3.97, 9.42, 9.18], [0.25, 7.27, 4.94], [7.23, 1.1, 5.23], [8.44, 5.81, 3.86], [3.91, 6.83, 10.4], [3.87, 2.19, 8.91], [0.04, 0.24, 1.58], [3.5, 3.91, 3.73], [10.24, 7.07, 2.03], [1.89, 0.77, 7.68], [9.43, 2.17, 3.44], [6.72, 9.24, 7.84], [9.28, 9.32, 9.17], [10.23, 1.46, 6.2], [7.48, 5.37, 1.22], [1.58, 8.37, 0.29], [4.39, 7.82, 7.05], [0.71, 7.9, 7.82], [6.38, 3.61, 8.92], [4.35, 4.24, 0.4], [1.38, 9.78, 5.69], [3.99, 8.8, 1.7], [7.2, 2.62, 1.29], [2.76, 0.44, 2.96], [1.64, 2.56, 2.47], [8.94, 9.5, 6.27], [6.52, 4.01, 3.79], [8.56, 3.89, 6.88]], "Si": [[9.76, 7.86, 8.57], [3.88, 4.8, 6.55], [1.28, 0.88, 6.18]]}}, "density": {"method": "The volume that VASP's r²SCAN+rVV10 gave after the learned potential's quench.", "known_error": "It was 4% from the measured density (root mean square) in 45 oxide glasses and dense films.", "g_per_cm3": 2.53}, "thermal_conductivity": {"method": "Calculated by the harmonic theory of Allen and Feldman, in r²SCAN+rVV10 without spin, by our plane-wave PAW DFT code. That relaxed the cell's atoms again at its volume, to 0.003 eV/Å, and found its force constants by perturbation theory, at 500 eV and Γ. They were interpolated to 4×4×4 wavevectors, with the long-ranged forces of the Born charges. A mode's diffusivity sums its couplings to the others by the heat flux, and we gave that sum's delta function a Gaussian's standard deviation of 1.4 meV, which is four spacings of the lower half of the modes. The modes have Bose–Einstein statistics, and the structure is frozen at every temperature. Anharmonicity, the long free paths of sound waves, any electrons' heat and a film's interfaces are left out.", "known_error": "It usually reads low, and it failed its check on films. For about 55 bulk oxide glasses at room temperature, it gave a median 0.8 of the measured value, and 0.65 to 1.1 for eight in ten. About a quarter of those were measured as diffusivities, which we multiplied by our own heat capacities. For 19 oxide and nitride films the median was 0.8 too, but that range was 0.5 to 1.6, and it predicted the changes between one laboratory's films no better than assuming none. In–Zn and In–Ga–Zn oxides read 0.45 to 0.75, and no oxide of Hf or Zr could be checked. Other temperatures are nearly unchecked, and the cold values can be much lower still, as Si₃N₄'s was at 100 K.", "cautions": ["Some of these results are doubtful; see the notes after them."], "at_300_k_w_per_m_k": 1.37, "along_x_y_and_z_at_300_k_w_per_m_k": [1.41, 1.31, 1.4], "by_temperature_w_per_m_k": {"100 K": 0.593, "150 K": 0.89, "200 K": 1.11, "250 K": 1.26, "300 K": 1.37, "400 K": 1.52, "500 K": 1.6, "600 K": 1.65}, "notes_on_the_results": {"cautions": ["In this cell, halving or doubling the Gaussian changes the value at 100 K by 13%."]}}, "dielectric_response": {"method": "Perturbation theory in r²SCAN+rVV10 by our DFT code, on a shifted 2×2×2 mesh, with the ions' part from the harmonic modes at Γ. One soft mode can dominate that part in a cell.", "known_error": "These weren't themselves checked against measurements. In 356 oxide cells both constants were a median 2% above those of a method in VASP, whose static constant erred by about 25% against measured oxides. That one was 1.6 to 1.8 times too high for five of nine films with much La or Zr, and only 0.4 to 0.6 of the four highest measured constants, those of Nb₂O₅, SrTa₂O₆, LaLuO₃ and a bismuth borate.", "electronic_dielectric_constant": 2.54, "static_dielectric_constant": 7.75, "mean_born_charges_e": {"Al": 2.57, "Li": 1.04, "O": -1.74, "Si": 2.94}}, "run_times": ["r²SCAN+rVV10 relaxation, perturbation theory with a field and Allen–Feldman sums in our DFT code (98 atoms): 337 s on 16 vCPUs (AMD EPYC)."]}